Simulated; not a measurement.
{"formula": "RbBi2Br7", "space_group": "P-1", "property": "relaxed structure and formation energy", "method": {"name": "r²SCAN+rVV10", "program": "dft", "known_error": "On compounds with a large volume per atom in our tests, it missed measured formation enthalpies by 0.06 eV per atom and volumes by 1.7% on average. Its competing phases and elements may have used any of our builds. Put on one zero, their energies agreed within 0.13 meV per atom in nine of ten, but about one magnetic run in fifty ended in another state."}, "notes": ["A learned potential took the relaxation's first steps, and DFT finished it. No distortion of lower symmetry was looked for, except any that an order of spins or orbitals brings, so the crystal may be unstable against one.", "The values with spin–orbit coupling rest on a further run, with no atom moved. All the others leave it out. In our tests on four compounds of Pb, formation energies lay 0.12 eV per atom below measured enthalpies on average without the coupling, and 0.03 below with it.", "The hull is built from a list of measured and predicted phases of these elements, in the same method. Most of those were relaxed by a learned potential and then loosely by DFT, which in a few left the potential's cell as it was.", "Without spin–orbit coupling, which lowers free atoms of Tl, Pb, Bi and Po, the cohesive energy is too high.", "A label such as Bi1 counts that element's sites, in the structure's order.", "The formation energy is relative to bcc Rb, rhombohedral Bi and solid Br₂.", "Our list of phases has no other structure of this formula, so none was compared.", "Without spin–orbit coupling, the gap in r²SCAN+rVV10 of a compound of Pb, Bi or Po can be far wider than the real one, as it is in PbTe and Bi₂Te₃.", "With spin–orbit coupling a gap in r²SCAN+rVV10 is usually too narrow, so it needn't be nearer the real one than the gap without."], "values": {"formation_energy_eV_per_atom": -1.068, "energy_above_hull_meV_per_atom": 6, "cohesive_energy_eV_per_atom": 2.7, "band_gap_eV": 3.19, "gap_is_direct": false, "least_direct_gap_eV": 3.23, "density_g_per_cm3": 5.05, "volume_Å3_per_atom": 34.95, "magnetic_order": "none", "formation_energy_with_spin_orbit_eV_per_atom": -0.997, "band_gap_with_spin_orbit_eV": 2.41, "least_direct_gap_with_spin_orbit_eV": 2.44, "dimensions_of_bonding": 3, "is_polar": false, "nearest_neighbours_Å": {"Bi–Br": 2.66, "Rb–Br": 3.65}, "neighbours": {"Rb": "12 Br at 3.65 to 4.34 Å [RbBr₁₂ anticuboctahedron]", "Bi1 and Bi2": "6 Br at 2.66 to 3.11 Å [BiBr₆ octahedron, uneven bonds, angles 83 to 100°]", "Br1": "2 Bi at 2.85 and 3.04 Å (119° apart) and 2 Rb at 3.73 and 3.82 Å", "Br2": "2 Bi at 2.79 and 3.11 Å (93° apart) and 1 Rb at 3.77 Å", "Br3": "1 Bi at 2.67 Å and 2 Rb at 3.67 and 3.78 Å", "Br4": "2 Bi at 2.92 and 2.95 Å (92° apart) and 2 Rb at 3.95 and 3.96 Å", "Br5": "1 Bi at 2.66 Å and 3 Rb (1 at 3.87, 1 at 4.01 and 1 at 4.34 Å)", "Br6": "2 Bi at 2.76 and 3.11 Å (127° apart) and 1 Rb at 3.70 Å", "Br7": "2 Bi at 2.82 and 2.98 Å (122° apart) and 1 Rb at 3.65 Å"}, "lowest_mixture_of_other_formulas": [{"formula": "BiBr3", "space_group": "C2/m", "share_of_atoms": 0.533, "formation_energy_eV_per_atom": -0.814, "structure_is_from": "the Materials Project"}, {"formula": "Rb3Bi2Br9", "space_group": "P2_1/c", "share_of_atoms": 0.467, "formation_energy_eV_per_atom": -1.372, "structure_is_from": "the Materials Project"}], "energy_above_that_mixture_meV_per_atom": 6}, "structure": {"cell": {"a": 7.459, "b": 9.521, "c": 10.451, "alpha": 75.66, "beta": 84.46, "gamma": 76.63}, "sites": [["Rb", "2i", 0.1072, 0.1397, 0.1963], ["Bi", "2i", 0.1897, 0.292, 0.5663], ["Bi", "2i", 0.3715, 0.643, 0.1224], ["Br", "2i", -0.0057, 0.7809, 0.1599], ["Br", "2i", 0.135, 0.6244, 0.5713], ["Br", "2i", 0.2263, 0.0092, 0.5561], ["Br", "2i", 0.2481, 0.4881, 0.947], ["Br", "2i", 0.382, 0.876, 0.9208], ["Br", "2i", 0.3872, 0.3417, 0.328], ["Br", "2i", 0.4541, 0.7987, 0.2986]], "relaxed_in": "r²SCAN+rVV10", "before_relaxation": {"source": "a calculated one from the Materials Project", "space_group": "P-1", "cell": {"a": 7.636, "b": 9.685, "c": 10.554, "alpha": 75.91, "beta": 84.18, "gamma": 76.79}, "sites": [["Rb", "2i", 0.1141, 0.1342, 0.1992], ["Bi", "2i", 0.19, 0.2959, 0.5651], ["Bi", "2i", 0.3718, 0.6425, 0.1226], ["Br", "2i", 0.0024, 0.7729, 0.1669], ["Br", "2i", 0.1263, 0.6247, 0.5694], ["Br", "2i", 0.223, 0.0177, 0.5542], ["Br", "2i", 0.2575, 0.4833, 0.951], ["Br", "2i", 0.3727, 0.8729, 0.9232], ["Br", "2i", 0.3874, 0.3455, 0.3298], ["Br", "2i", 0.4635, 0.7943, 0.2951]]}}, "notes_on_the_results": {"notes": ["Through its 6 Br, each Bi shares an edge with 1 Bi, and corners with 3 Bi (Bi–Br–Bi 119 to 127°). That count leaves out Rb.", "No moments survive from a start with parallel spins.", "The band gap is indirect, from the zone-boundary point k = (0, 0, 0.5) to Γ. The least direct gap lies at Γ. Here k is in the reciprocal axes of the conventional cell."]}, "run_times": {"relaxation_and_ground_state": ["The learned potential PET-MAD, first guess at the structure, which DFT may not use (20 atoms): 8 s on 4 vCPUs (Intel Xeon).", "r²SCAN+rVV10 single point, 2 runs (20 atoms): 12 s (12 k-points, spin-polarised) and 14 s (60 k-points) on 16 vCPUs (AMD EPYC).", "r²SCAN+rVV10 single point (20 atoms, 12 k-points): 18 s on 4 vCPUs (AMD EPYC).", "r²SCAN+rVV10 relaxation (20 atoms, 12 k-points, 9 steps): 18 s on 16 vCPUs (AMD EPYC).", "r²SCAN+rVV10 single point with band energies, 2 runs (20 atoms, 18 k-points): 15 s (bands at 37 k-points) and 19 s (bands at 65 k-points) on 16 vCPUs (AMD EPYC).", "r²SCAN+rVV10+SOC single point with band energies, 2 runs (20 atoms, 12 k-points): 22 s (bands at 11 k-points) and 47 s (with a search for the band edges over many further k-points) on 16 vCPUs (AMD EPYC).", "Together these used 41 vCPU-minutes."]}}